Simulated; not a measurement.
{"material": "amorphous SiO₂/largely crystalline HfO₂ with an oxide layer of 50% Ga and 50% Gd", "family": "dipole layers between amorphous silica and largely crystalline hafnia", "design": {"dopant": "Ga", "codopant": "Gd", "share": 50}, "added_cations_1e14_per_cm2": {"Ga": 3.63, "Gd": 3.63}, "method": "Learned potentials made this structure. NEP89 quenched the two films, and PET-MAD relaxed them, and then, with every mass set to 25 u, melted the middle of the stack at 5000 K, held it at 3200 K for 4.5 ps, cooled it to 1400 K in 9 ps and then to 100 K, and relaxed it. r²SCAN in VASP at 420 eV (PAW, Γ point, dipole correction) then relaxed it for up to 12 steps, towards 0.12 eV/Å. Atoms tagged 0 stayed where the potentials put them, and those tagged 2 moved as one body. A threshold shift is the vacuum step of a blank, which is the same stack with a layer of HfO₂, less this stack's. The learned potential is poor for open 4f shells, so it melted Y in place of Gd, and only the DFT relaxation tells the two apart. There Gd is trivalent, with its 4f electrons held in the core, so their levels are left out of the gap. Our DFT code has no PAW file of Eu, Gd or Yb with 4f in the core, so VASP calculated these cells. The undoped ones are our DFT code's.", "check_against_measurements": "This method missed its check: for six elements, differences between mean shifts were 0.32 V off, where 0.25 was allowed and predicting no change gives 0.44. That supports a large change's direction, and not its size. The other quantities are unchecked. No measured shift was compared for Ga. Measured with Gd alone, in other stacks: about −0.35 V from a cap of unknown dose, though +0.11 V without the gate's silicon overlayer (Caraveo-Frescas et al., Applied Physics Letters, 2012).", "limits": "There is no silicon channel, gate metal or fixed charge, and the layer was put at the interface by hand. The potentials have no explicit long-range electrostatics. PET-MAD's energies favour large dipoles more than r²SCAN's do, so it probably exaggerates differences between layers. The slab's free faces can set its gap. The melt's height is fixed by an assumed volume for each oxide, which the added thickness mostly repeats.", "note": "This is one small glass. Its step scatters from glass to glass by 0.6 to 1.2 V, depending on the layer, so only the mean of many is a prediction. A state's shares are of its weight inside VASP's PAW spheres, and another division would give other shares.", "zero_of_the_shifts": "The blank only adds HfO₂ to HfO₂, which should shift nothing, yet its vacuum step lies 0.26 ± 0.05 V from that of the stack with no layer, for an unknown cause. So the zero of these shifts is unsure by about that much, and those from the blank were mostly more negative than the measured ones. This layer's mean shift is negative from the blank and positive from the stack with no layer, so the calculation doesn't show which way it moves a threshold.", "threshold_shift_of_all_cells_V": {"mean": -0.247, "standard_error": 0.072, "cells": 127, "mean_from_the_stack_with_no_layer": 0.017}, "r2SCAN": {"vacuum_step_hafnia_less_silica_eV": -0.633, "slab_gap_eV": 3.495, "highest_filled_state_shares": {"Si": 0.0, "O": 0.87, "Hf": 0.11, "Gd": 0.02, "Ga": 0.0}, "lowest_empty_state_shares": {"Si": 0.18, "O": 0.48, "Hf": 0.02, "Gd": 0.07, "Ga": 0.25}, "threshold_shift_V": -0.328, "largest_force_left_eV_per_angstrom": 0.204, "dopants": {"Ga": {"effective_coordination_number": 3.87, "oxygen_bond_angstrom": 1.859, "share_of_its_oxygens_on_Si": 0.79, "share_of_its_oxygens_on_Hf": 0.07}, "Gd": {"effective_coordination_number": 5.87, "oxygen_bond_angstrom": 2.332, "share_of_its_oxygens_on_Si": 0.48, "share_of_its_oxygens_on_Hf": 0.52}}, "Si_O_Si_bridges": 39, "oxygens_on_one_Si": 17, "O_O_bonds": 0}, "structure_from_the_learned_potentials": {"cell_angstrom": [10.5, 10.5, 29.0], "elements": "Si O Si O O Si Si O Si O O O O Si O Si O O O O Si O Si O O Si Si Si O O O O Si O O Si O O O Si O O O Si O Si O O O O O O O Si Si O O O O O O O Si Si Si O Si O O Si O O Hf Hf Hf Hf Hf O O O Hf Hf O Hf Hf O O O O O O Hf O O O O O O Hf Hf O Hf O O O O O O Hf O O O Hf O Hf O Hf Hf O O O O O Hf O Hf O O O O O Hf Hf O Hf Hf O O O O O O O O O Gd Ga O Gd O O O O Ga O Ga O O Gd O Gd O O Ga", "tags": "11110010100100000000010111100001010100101010001010110011000111111111001122212222211122112112121211111212111212122212112122121212122112212111212211111111111111111111", "positions_angstrom": [[7.05, 4.748, 9.106], [6.711, 7.169, 11.708], [0.409, 1.866, 11.527], [9.115, 9.22, 11.981], [0.617, 8.298, 5.768], [5.634, 7.336, 8.448], [4.776, 3.122, 10.82], [6.863, 6.361, 8.898], [8.598, 8.058, 15.413], [8.092, 10.269, 7.844], [0.619, 5.64, 5.904], [5.032, 7.993, 9.755], [3.835, 1.949, 5.278], [0.667, 4.243, 6.734], [4.625, 6.351, 7.622], [8.202, 0.136, 6.25], [4.425, 3.103, 7.519], [7.179, 9.641, 5.438], [0.771, 4.534, 8.332], [8.822, 2.155, 8.478], [4.677, 1.736, 8.358], [5.816, 4.047, 9.921], [8.435, 2.931, 7.112], [3.846, 0.35, 13.659], [3.772, 4.194, 11.555], [3.101, 5.666, 11.412], [2.672, 1.542, 13.811], [1.352, 7.004, 6.364], [7.817, 1.752, 6.127], [5.42, 7.312, 5.276], [9.778, 3.491, 6.412], [0.829, 8.733, 10.383], [3.579, 0.453, 5.921], [7.208, 0.354, 12.958], [2.006, 3.444, 6.301], [5.298, 7.85, 11.364], [9.753, 10.49, 5.769], [1.272, 7.04, 7.997], [4.128, 6.808, 11.84], [5.799, 8.831, 5.842], [3.356, 2.914, 14.236], [2.869, 7.014, 5.815], [1.735, 1.75, 12.467], [7.788, 0.97, 8.893], [6.238, 1.427, 8.682], [0.658, 9.84, 6.266], [8.36, 4.435, 9.992], [2.009, 0.063, 5.711], [10.478, 5.996, 10.293], [0.725, 9.852, 7.875], [8.017, 0.499, 10.395], [8.535, 7.193, 14.038], [3.978, 0.544, 7.499], [3.627, 3.347, 6.123], [2.058, 6.566, 13.95], [0.678, 0.958, 10.113], [5.976, 8.555, 7.436], [4.214, 4.76, 5.524], [7.401, 4.099, 7.634], [1.831, 5.876, 12.44], [3.417, 5.968, 14.552], [3.993, 2.098, 9.788], [9.596, 4.734, 10.954], [1.149, 5.895, 9.139], [8.444, 0.164, 11.969], [6.042, 5.38, 13.986], [0.72, 9.981, 9.488], [9.048, 5.458, 12.291], [4.566, 9.791, 5.36], [4.319, 6.324, 6.02], [0.064, 3.423, 11.134], [2.554, 5.801, 9.901], [6.85, 4.428, 22.192], [9.437, 2.674, 23.29], [4.186, 9.677, 23.283], [10.386, 5.472, 16.379], [9.439, 9.674, 23.288], [8.29, 0.928, 23.716], [5.44, 6.175, 21.707], [2.719, 6.177, 21.903], [1.603, 4.428, 22.194], [5.312, 6.211, 19.542], [6.385, 2.713, 17.987], [0.128, 2.814, 19.47], [9.436, 6.173, 23.29], [5.481, 4.43, 23.667], [6.82, 6.2, 18.046], [1.326, 4.403, 20.042], [0.23, 7.93, 23.656], [4.119, 7.965, 19.706], [1.965, 8.189, 13.574], [1.603, 7.928, 22.187], [3.408, 8.384, 15.973], [8.289, 4.428, 23.718], [3.654, 2.47, 18.056], [0.23, 4.423, 23.664], [4.157, 6.535, 17.73], [1.115, 0.886, 20.089], [2.848, 8.085, 18.029], [2.591, 0.902, 18.552], [1.383, 6.474, 17.833], [6.852, 7.922, 22.188], [6.538, 9.718, 18.08], [2.716, 2.68, 21.906], [6.55, 0.948, 20.053], [9.271, 7.333, 16.777], [4.848, 4.552, 16.18], [0.192, 2.67, 21.708], [5.1, 2.734, 19.589], [7.971, 6.173, 21.896], [6.678, 7.966, 20.008], [5.437, 2.686, 21.707], [6.853, 0.927, 22.189], [2.716, 9.678, 21.895], [0.09, 9.471, 19.581], [5.479, 0.929, 23.655], [7.603, 1.022, 18.101], [5.207, 9.754, 19.631], [8.29, 7.92, 23.716], [9.681, 4.854, 18.695], [7.965, 2.679, 21.902], [3.04, 7.931, 23.714], [8.751, 2.5, 19.043], [4.187, 2.679, 23.293], [1.48, 7.975, 20.009], [1.6, 0.927, 22.189], [9.441, 7.715, 19.484], [3.04, 0.926, 23.714], [0.88, 1.934, 17.871], [0.188, 9.678, 21.703], [5.48, 7.928, 23.659], [7.805, 8.082, 18.202], [7.759, 4.257, 18.093], [3.039, 4.431, 23.724], [4.188, 6.178, 23.292], [0.366, 6.21, 19.579], [5.439, 9.673, 21.7], [1.244, 4.151, 16.402], [8.488, 1.362, 16.448], [4.161, 4.554, 19.528], [0.195, 6.173, 21.71], [9.094, 10.038, 18.387], [0.23, 0.922, 23.662], [7.962, 9.675, 21.906], [3.83, 9.896, 18.079], [3.07, 4.498, 17.449], [2.815, 9.466, 14.635], [7.081, 8.136, 16.055], [10.347, 0.446, 16.302], [5.374, 2.19, 11.97], [6.673, 4.456, 20.028], [0.63, 6.319, 14.663], [9.517, 9.339, 15.156], [4.513, 4.318, 14.409], [8.617, 4.557, 16.349], [5.452, 0.439, 12.54], [1.281, 9.669, 17.927], [1.803, 0.613, 14.919], [10.287, 7.61, 12.377], [3.976, 0.963, 20.061], [5.281, 6.727, 15.851], [5.022, 9.299, 11.941], [9.637, 1.265, 12.296], [7.398, 6.115, 13.014]]}, "structure_after_r2SCAN": {"cell_angstrom": [10.5, 10.5, 29.0], "elements": "Si O Si O O Si Si O Si O O O O Si O Si O O O O Si O Si O O Si Si Si O O O O Si O O Si O O O Si O O O Si O Si O O O O O O O Si Si O O O O O O O Si Si Si O Si O O Si O O Hf Hf Hf Hf Hf O O O Hf Hf O Hf Hf O O O O O O Hf O O O O O O Hf Hf O Hf O O O O O O Hf O O O Hf O Hf O Hf Hf O O O O O Hf O Hf O O O O O Hf Hf O Hf Hf O O O O O O O O O Gd Ga O Gd O O O O Ga O Ga O O Gd O Gd O O Ga", "tags": "11110010100100000000010111100001010100101010001010110011000111111111001122212222211122112112121211111212111212122212112122121212122112212111212211111111111111111111", "positions_angstrom": [[7.074, 4.759, 9.1], [6.835, 7.222, 11.594], [0.493, 1.923, 11.46], [9.243, 9.294, 11.755], [0.617, 8.298, 5.768], [5.634, 7.336, 8.448], [4.836, 3.118, 10.791], [6.863, 6.361, 8.898], [8.658, 8.427, 15.152], [8.092, 10.269, 7.844], [0.619, 5.64, 5.904], [5.065, 8.059, 9.743], [3.835, 1.949, 5.278], [0.667, 4.243, 6.734], [4.625, 6.351, 7.622], [8.202, 0.136, 6.25], [4.425, 3.103, 7.519], [7.179, 9.641, 5.438], [0.771, 4.534, 8.332], [8.822, 2.155, 8.478], [4.677, 1.736, 8.358], [5.841, 4.049, 9.879], [8.435, 2.931, 7.112], [3.947, 0.539, 13.501], [3.826, 4.179, 11.511], [3.192, 5.659, 11.358], [2.801, 1.753, 13.684], [1.352, 7.004, 6.364], [7.817, 1.752, 6.127], [5.42, 7.312, 5.276], [9.778, 3.491, 6.412], [1.059, 8.728, 10.361], [3.579, 0.453, 5.921], [7.335, 0.328, 12.961], [2.006, 3.444, 6.301], [5.389, 7.866, 11.337], [9.753, 10.49, 5.769], [1.272, 7.04, 7.997], [4.258, 6.768, 11.77], [5.799, 8.831, 5.842], [3.496, 3.1, 14.169], [2.869, 7.014, 5.815], [1.853, 1.937, 12.35], [7.788, 0.97, 8.893], [6.238, 1.427, 8.682], [0.658, 9.84, 6.266], [8.392, 4.481, 9.98], [2.009, 0.063, 5.711], [10.527, 6.026, 10.288], [0.725, 9.852, 7.875], [8.0, 0.586, 10.411], [8.598, 7.39, 13.901], [3.978, 0.544, 7.499], [3.627, 3.347, 6.123], [2.162, 6.731, 13.843], [0.749, 0.958, 10.091], [5.976, 8.555, 7.436], [4.214, 4.76, 5.524], [7.401, 4.099, 7.634], [1.953, 5.916, 12.398], [3.414, 6.08, 14.603], [4.007, 2.09, 9.793], [9.636, 4.764, 10.936], [1.186, 5.893, 9.132], [8.548, 0.209, 11.929], [6.058, 5.594, 13.863], [0.826, 9.972, 9.485], [9.118, 5.46, 12.295], [4.566, 9.791, 5.36], [4.319, 6.324, 6.02], [0.101, 3.456, 11.048], [2.61, 5.783, 9.856], [6.887, 4.908, 21.867], [9.475, 3.154, 22.966], [4.224, 10.157, 22.958], [10.32, 5.863, 16.167], [9.477, 10.154, 22.963], [8.328, 1.408, 23.391], [5.478, 6.655, 21.382], [2.756, 6.656, 21.578], [1.641, 4.907, 21.869], [5.346, 6.659, 19.264], [6.426, 3.123, 17.719], [0.177, 3.245, 19.146], [9.474, 6.653, 22.965], [5.518, 4.91, 23.342], [6.828, 6.693, 17.738], [1.331, 4.866, 19.69], [0.268, 8.409, 23.332], [4.166, 8.433, 19.447], [2.156, 8.322, 13.357], [1.641, 8.408, 21.862], [3.506, 8.661, 15.773], [8.326, 4.907, 23.393], [3.67, 2.914, 17.788], [0.267, 4.903, 23.339], [4.172, 6.944, 17.538], [1.163, 1.357, 19.783], [2.892, 8.508, 17.8], [2.635, 1.33, 18.247], [1.397, 6.926, 17.56], [6.89, 8.402, 21.863], [6.582, 10.18, 17.791], [2.754, 3.159, 21.582], [6.592, 1.408, 19.748], [9.31, 7.762, 16.55], [5.021, 4.875, 16.171], [0.229, 3.149, 21.383], [5.122, 3.166, 19.287], [8.008, 6.653, 21.572], [6.716, 8.431, 19.705], [5.475, 3.165, 21.382], [6.891, 1.407, 21.864], [2.754, 10.158, 21.57], [0.13, 9.927, 19.285], [5.517, 1.409, 23.33], [7.648, 1.47, 17.788], [5.246, 10.213, 19.327], [8.328, 8.4, 23.391], [9.648, 5.388, 18.353], [8.003, 3.159, 21.577], [3.077, 8.411, 23.389], [8.808, 2.977, 18.692], [4.224, 3.159, 22.968], [1.505, 8.429, 19.715], [1.638, 1.407, 21.864], [9.477, 8.207, 19.198], [3.077, 1.406, 23.389], [0.917, 2.325, 17.579], [0.226, 10.158, 21.378], [5.518, 8.408, 23.334], [7.843, 8.555, 17.93], [7.739, 4.704, 17.809], [3.077, 4.91, 23.399], [4.226, 6.658, 22.968], [0.365, 6.68, 19.274], [5.477, 10.153, 21.375], [1.148, 4.536, 16.245], [8.501, 1.748, 16.117], [4.212, 4.982, 19.309], [0.233, 6.652, 21.385], [9.143, 10.506, 18.093], [0.268, 1.402, 23.337], [8.0, 10.154, 21.581], [3.865, 10.321, 17.786], [3.04, 4.966, 17.239], [2.911, 9.667, 14.397], [7.157, 8.612, 15.783], [10.379, 0.796, 16.009], [5.535, 2.204, 11.89], [6.728, 4.944, 19.709], [0.667, 6.639, 14.46], [9.644, 9.63, 14.787], [4.657, 4.487, 14.434], [8.539, 4.998, 16.046], [5.59, 0.465, 12.5], [1.326, 10.078, 17.658], [1.908, 0.828, 14.749], [10.4, 7.668, 12.288], [4.011, 1.402, 19.752], [5.398, 7.071, 15.688], [5.108, 9.262, 12.049], [9.743, 1.31, 12.263], [7.503, 6.212, 12.955]]}, "run_times": ["melt and quench of 2 cells with the learned potential PET-MAD, 64 runs (164 atoms): 2,057 to 6,006 s each on 4 vCPUs (AMD EPYC, Intel Xeon).", "r²SCAN relaxation in VASP, 128 runs (164 atoms): 803 to 10,857 s each on 16 vCPUs (AMD EPYC, Intel Xeon).", "HSE06 single point in VASP, 4 runs (164 atoms): 1,574 to 2,315 s each on 16 vCPUs (AMD EPYC, Intel Xeon)."]}